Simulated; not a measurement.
{"formula": "TlCuThTe3", "space_group": "Cmcm", "property": "band gap", "method": {"name": "HSE06, without phonons or spin–orbit coupling, but for the values that name the coupling", "program": "dft", "known_error": "In our tests on 80 compounds of Cu or Ag, HSE06 missed the measured gap by 0.35 eV on average, and was usually too narrow."}, "notes": ["HSE06's band edges were sought on its k-mesh, at points where the ground state's bands lie at or near their edges, and where its own levels pointed to a narrower gap. So a place that symmetry doesn't fix is usually taken from those bands, and is only rough.", "The change that spin–orbit coupling makes to the gap is from HSE06 made self-consistent with it.", "Coordinates of k are in the reciprocal axes of the conventional cell."], "values": {"band_gap_eV": 1.59, "gap_type": "indirect", "valence_top_at": "near k = (0, 0.46, 0.14)", "conduction_bottom_at": "zone-boundary point k = (0, 1, 0)", "least_direct_gap_eV": 1.7, "least_direct_gap_at": "near k = (0, 0.46, 0.14)", "band_gap_with_spin_orbit_eV": 1.48, "least_direct_gap_with_spin_orbit_eV": 1.59}, "structure": {"cell": {"a": 4.366, "b": 15.174, "c": 11.509}, "sites": [["Tl", "4c", 0, 0.2483, 0.25], ["Cu", "4c", 0, 0.5316, 0.25], ["Th", "4a", 0, 0, 0], ["Te", "4c", 0, 0.927, 0.25], ["Te", "8f", 0, 0.3623, 0.5686]], "relaxed_in": "r²SCAN+rVV10", "starting_structure": "a calculated one from the Open Quantum Materials Database"}, "ground_state": {"method": "r²SCAN+rVV10", "program": "dft", "energy_above_hull_meV_per_atom": 0, "band_gap_eV": 1.36, "band_gap_with_spin_orbit_eV": 1.26, "magnetic_order": "none"}, "notes_on_the_results": {"notes": ["At their nearest, the two edges' k-points lie 0.24 Å⁻¹ apart."]}, "run_times": {"this_property": ["HSE06 single point with band energies, 2 runs (12 atoms): 58 s (12 k-points, bands at 2 k-points) and 2.4 min (48 k-points, bands at 3 k-points) on 16 vCPUs (AMD EPYC).", "HSE06+SOC single point with band energies (12 atoms, 12 k-points, bands at 2 k-points): 5.2 min on 32 vCPUs (Intel Xeon).", "Together these used 3.7 vCPU-hours."]}}